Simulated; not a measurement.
{"formula": "TaNbVRu", "space_group": "P4mm", "property": "electric field gradients and quadrupole couplings", "method": {"name": "r²SCAN", "program": "dft", "known_error": "In our tests on 74 crystals, 83 quadrupole couplings of various elements lay typically 10% from the measured ones, and within 25% four times in five, though small ones can be far off."}, "notes": ["The gradients are for atoms at rest. Vzz is the tensor's principal value of largest size. A coupling is the size of eQVzz/h, for the isotope's tabulated quadrupole moment Q (Stone, IAEA, INDC(NDS)-0833, 2021).", "Spin–orbit coupling is left out, which can move the gradients at and beside Ta. In our tests it moved some heavy elements' by next to nothing, and Bi's in Bi₂Se₃ by over half."], "caution": "Some of these results are doubtful; see the notes after them.", "structure": {"cell": {"a": 3.135, "c": 6.357}, "sites": [["Ta", "1a", 0, 0, 0], ["Nb", "1a", 0, 0, 0.4923], ["V", "1b", 0.5, 0.5, 0.2469], ["Ru", "1b", 0.5, 0.5, 0.7484]], "relaxed_in": "r²SCAN", "starting_structure": "a calculated one from the Alexandria database"}, "values": {"sites": {"Ta": {"Vzz_1e21_V_per_m2": -1.0, "asymmetry": 0.0, "isotope": "181Ta", "quadrupole_coupling_size_MHz": 77.0, "highest_NQR_line_MHz": 16.5}, "Nb": {"Vzz_1e21_V_per_m2": -0.49, "asymmetry": 0.0, "Vzz_axis": "along c", "isotope": "93Nb", "quadrupole_coupling_size_MHz": 3.77, "highest_NQR_line_MHz": 0.629}, "V": {"Vzz_1e21_V_per_m2": 3.76, "asymmetry": 0.0, "isotope": "51V", "quadrupole_coupling_size_MHz": 4.73, "highest_NQR_line_MHz": 1.01}, "Ru": {"Vzz_1e21_V_per_m2": -4.26, "asymmetry": 0.0, "isotope": "101Ru", "quadrupole_coupling_size_MHz": 47.4, "highest_NQR_line_MHz": 14.2}}}, "ground_state": {"method": "r²SCAN", "program": "dft", "energy_above_hull_meV_per_atom": 16, "magnetic_order": "none"}, "notes_on_the_results": {"notes": ["By Löwdin's projections, Nb's d orbitals hold 4.30 electrons, and dxy + dx²−y² − (dxz + dyz)/2 − dz² is +0.02, with z along the axis of Vzz. These counts move charge from anions to cations, so they compare only between sites with like neighbours, and to about 0.03 electron. A positive imbalance makes Vzz more positive, but uneven p orbitals, which aren't counted, often outweigh it.", "At Ta, V and Ru, a coarser mesh of k-points may change the gradient by up to a quarter, or by 0.04 × 10²¹ V/m² where it is small."]}, "run_times": {"this_property": ["r²SCAN single point with electric field gradients (4 atoms, 15,552 k-points): 28 s on 16 vCPUs (AMD EPYC).", "r²SCAN single point with electric field gradients (4 atoms, 6,084 k-points): 32 s on 4 vCPUs (AMD EPYC).", "r²SCAN single point (4 atoms, 3,388 k-points): 30 s on 4 vCPUs (AMD EPYC).", "Together these used 12 vCPU-minutes."]}}